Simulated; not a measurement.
{"formula": "Mg3HfZn4", "space_group": "I4/mmm", "property": "plasma frequency and Fermi velocity", "method": {"name": "r²SCAN", "program": "The DFT code and BoltzTraP2 26.3.1", "known_error": "In our tests on 28 metals, its plasma frequencies missed the measured ones by 13% in the median and were mostly too high, most of all in the magnets Fe and FeSn, at 1.7 and 2.6 times the measured."}, "notes": ["BoltzTraP2 interpolated the bands from 330 irreducible k-points. The sums over the Fermi surface are at 300 K, without spin–orbit coupling. The plasma frequency is Drude's, unscreened. All electrons are taken to have one mean free path λ, which isn't calculated. Correlations that make electrons heavier are left out."], "structure": {"cell": {"a": 4.434, "c": 14.078}, "sites": [["Mg", "2a", 0, 0, 0], ["Mg", "4e", 0, 0, 0.2572], ["Hf", "2b", 0, 0, 0.5], ["Zn", "8g", 0, 0.5, 0.1242]], "relaxed_in": "r²SCAN", "starting_structure": "a calculated one from the Alexandria database"}, "values": {"plasma_frequency_eV": 4.62, "rms_fermi_velocity_1e5_m_per_s": 6.5, "resistivity_times_mean_free_path_1e-16_ohm_m2": 16.5, "lowest_plasma_frequency_eV": 4.57, "highest_plasma_frequency_eV": 4.72, "resistivity_times_mean_free_path_along_best_axis_1e-16_ohm_m2": 16.0, "resistivity_times_mean_free_path_along_worst_axis_1e-16_ohm_m2": 16.7}, "ground_state": {"method": "r²SCAN", "program": "dft", "energy_above_hull_meV_per_atom": 60, "magnetic_order": "none"}, "notes_on_the_results": {"notes": ["The plasma frequency is 4.57 eV in the ab plane and 4.72 along c, with a root mean square of 4.62. On their own k-mesh, these sums have 0.33 states per eV and atom at the Fermi level.", "The resistivity times λ is 16.7 × 10⁻¹⁶ Ω m² in the ab plane and 16.0 along c, with a harmonic mean of 16.5."]}, "run_times": {"this_property": ["r²SCAN single point with band energies, 2 runs (8 atoms, 400 k-points): 13 s (bands at 60 k-points) and 19 s (bands at 161 k-points) on 4 vCPUs (AMD EPYC).", "r²SCAN single point with band energies, 3 runs (8 atoms, 400 k-points): from 9 s (bands at 330 k-points) to 14 s (bands at 320 k-points) on 16 vCPUs (AMD EPYC), summing to 36 s.", "BoltzTraP2, band interpolation and Boltzmann transport, 3 runs (8 atoms): from 8 s (4 bands, 60 irreducible k-points) to 12 s (5 bands, 330 irreducible k-points) on 4 vCPUs (AMD EPYC), summing to 29 s.", "Together these used 14 vCPU-minutes."]}}